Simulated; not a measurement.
{"formula": "Sr5Ge3", "space_group": "I4/mcm", "property": "Seebeck coefficient against doping and temperature", "of": {"carriers": "electrons"}, "method": {"name": "Boltzmann equation at a constant relaxation time, on HSE06's bands with spin–orbit coupling, as our own script fitted them to its levels and r²SCAN's", "program": "The DFT code and BoltzTraP2 26.3.1", "known_error": "In our tests on five undoped semimetals at 300 K, it had the wrong sign in two, and missed the measured coefficients by 8 to 79 μV/K, while it gave another, Fe₂VAl, a false gap of about 1 eV. In later tests with the DFT code on ScAs and WSi₂, whose bands overlap by over 1 eV, it had the right signs, and missed their small coefficients by up to 7 μV/K. Our only test on a doped crystal whose bands overlap by over 0.1 eV in r²SCAN was Cu₃SbSe₄, which is really a semiconductor, and there it missed measured coefficients by up to 370 μV/K."}, "notes": ["BoltzTraP2 interpolated the bands from 351 k-points that symmetry leaves distinct, and misses further points near the edges by about 3 meV.", "Each mass is that of one parabolic band with as many electrons and the same conductivity or Seebeck coefficient. Those are of the electrons alone, and count the undoped crystal's own among them.", "The values without an axis are for grains of all orientations side by side.", "While one sign of carrier conducts, the coefficient depends on how the relaxation time changes with energy, and not on its length. The second set of values has scattering in proportion to the density of states, which in doped crystals missed measurements by more, nearly always falling short, and sometimes had the wrong sign. Among undoped semimetals it had the measured sign in CoSi, NbP, NbAs, TaAs and ScAs, but on r²SCAN's bands not in Fe₂VAl.", "Doping only moves the Fermi level in the static crystal's bands, which is crude at 10²¹ per cm³. Phonon drag and polarons are left out, and whether the crystal can be so doped or so heated isn't calculated."], "caution": "Some of these results are doubtful; see the notes after them.", "values": {"net_doping_per_cm3": [1e+18, 1e+19, 1e+20, 1e+21], "seebeck_coefficient_microvolt_per_K": {"300 K": [37, 33, -19, -25], "600 K": [11, 8, -21, -48], "900 K": [-17, -19, -34, -64]}, "seebeck_coefficient_with_scattering_by_density_of_states_microvolt_per_K": {"300 K": [-73, -69, 6, -15], "600 K": [-29, -27, -6, -23], "900 K": [-26, -25, -19, -23]}, "seebeck_coefficient_by_axis_microvolt_per_K": {"a": {"300 K": [61, 57, -16, -26], "600 K": [26, 22, -15, -50], "900 K": [-13, -15, -32, -66]}, "c": {"300 K": [-35, -35, -24, -18], "600 K": [-37, -37, -38, -38], "900 K": [-33, -33, -40, -55]}}, "conductivity_over_relaxation_time_1e18_per_ohm_m_s": {"300 K": [11, 11, 11, 40], "600 K": [14, 14, 14, 40], "900 K": [18, 18, 19, 39]}, "conductivity_over_relaxation_time_by_axis_1e18_per_ohm_m_s": {"a": {"300 K": [12, 12, 11, 50], "600 K": [16, 16, 16, 49], "900 K": [22, 22, 22, 48]}, "c": {"300 K": [8.5, 8.6, 11, 21], "600 K": [9.9, 10, 11, 21], "900 K": [12, 12, 12, 21]}}, "undoped_seebeck_coefficient_microvolt_per_K": {"300 K": 37, "600 K": 11, "900 K": -17}, "undoped_seebeck_coefficient_with_scattering_by_density_of_states_microvolt_per_K": {"300 K": -74, "600 K": -29, "900 K": -26}, "undoped_seebeck_coefficient_by_axis_microvolt_per_K": {"a": {"300 K": 61, "600 K": 26, "900 K": -13}, "c": {"300 K": -35, "600 K": -37, "900 K": -33}}, "undoped_conductivity_over_relaxation_time_1e18_per_ohm_m_s": {"300 K": 11, "600 K": 14, "900 K": 18}, "undoped_conductivity_over_relaxation_time_by_axis_1e18_per_ohm_m_s": {"a": {"300 K": 13, "600 K": 16, "900 K": 22}, "c": {"300 K": 8.4, "600 K": 9.9, "900 K": 12}}, "undoped_carriers_of_each_sign_per_cm3": {"300 K": 7.3e+19, "600 K": 1.2e+20, "900 K": 2.2e+20}, "fermi_level_above_the_conduction_band_bottom_eV": {"300 K": [0.19, 0.2, 0.25, 0.52], "600 K": [0.22, 0.23, 0.26, 0.51], "900 K": [0.25, 0.26, 0.28, 0.5]}, "conductivity_mass_in_electron_masses": {"300 K": [0.27, 0.27, 0.31, 0.71], "600 K": [0.35, 0.36, 0.4, 0.71], "900 K": [0.47, 0.47, 0.5, 0.73]}, "seebeck_mass_in_electron_masses": {"300 K": [0.23, 0.23, 0.31, 0.82], "600 K": [0.37, 0.38, 0.44, 0.81], "900 K": [0.53, 0.53, 0.57, 0.77]}, "highest_power_factor_over_relaxation_time_1e10_W_per_m_K2_s": {"300 K": 3.4, "600 K": 10, "900 K": 16}, "doping_at_that_power_factor_per_cm3": {"300 K": 4e+20, "600 K": 7e+20, "900 K": 9e+20}, "seebeck_coefficient_at_that_power_factor_microvolt_per_K": {"300 K": -39, "600 K": -59, "900 K": -68}, "overlap_of_these_bands_eV": 0.21}, "structure": {"cell": {"a": 8.159, "c": 15.805}, "sites": [["Sr", "4c", 0, 0, 0], ["Sr", "16l", 0.1797, 0.6797, 0.1393], ["Ge", "4a", 0, 0, 0.25], ["Ge", "8h", 0.387, 0.887, 0]], "relaxed_in": "r²SCAN", "starting_structure": "a measured one from the Crystallography Open Database"}, "ground_state": {"method": "r²SCAN", "program": "dft", "energy_above_hull_meV_per_atom": 7, "magnetic_order": "none"}, "notes_on_the_results": {"notes": ["The bands are r²SCAN's, corrected by a fit to HSE06's own levels at 46 k-points. Near the edges the fit misses a point that is left out of it by about 12 meV, on average.", "The bands have an overlap of 0.21 eV, against an overlap of 0.27 eV in r²SCAN with spin–orbit coupling. A narrow gap or an overlap can change much with the method, and these results with it. HSE06 was made self-consistent on a thin k-mesh, which can widen a narrow gap by about 0.05 eV.", "Within 0.3 eV of their bottom, the conduction bands have minima at Γ (one valley) and at the zone-boundary point k = (0, 0, 1) (one valley, 0.25 eV higher). Here k is in the reciprocal axes of the conventional cell. Valleys with a barrier of under 15 meV between them count as one.", "If the real crystal has a gap, even HSE06 may leave it too narrow or closed, since the structure was relaxed without one, which can move the bonds that set it.", "The undoped crystal's own electrons and holes change the coefficient by 10 μV/K or more up to 10²⁰ per cm³ at 300 K, up to 10²⁰ at 600 K and up to 10²⁰ at 900 K, and the second set's often at heavier doping and lower temperature too. Those values, of which some even have their sign reversed, hang on the overlap, and on giving electrons and holes the same relaxation time.", "The undoped values hang on the overlap, and the coefficient above all on the assumption that electrons and holes have the same relaxation time. At 300 and 600 K the two sets disagree even in its sign, so the bands alone don't settle it.", "The highest power factor is sought among the dopings of 10¹⁷ to 10²¹ per cm³ that give the coefficient the carriers' own sign, and leave the Fermi level within 0.5 eV of the overlap. At 300, 600 and 900 K its coefficient is under 100 μV/K in size, so the carriers' own conduction of heat would leave a poor thermoelectric."]}, "run_times": {"this_property": ["r²SCAN+SOC single point with band energies, 11 runs (16 atoms, 5×5×5 k-mesh): from 25 s (bands at 4 k-points) to 94 s (bands at 71 k-points) on 16 vCPUs (AMD EPYC), summing to 11 min.", "Gaussian-process model of a hybrid's correction to the bands, 4 runs: 2 to 3 s each on 4 vCPUs (AMD EPYC), summing to 10 s.", "HSE06+SOC single point with band energies, 4 runs (16 atoms, 2×2×2 k-mesh, light settings): from 88 s (bands at 12 k-points) to 1.8 min (bands at 9 k-points) on 32 vCPUs (AMD EPYC), summing to 6.3 min.", "BoltzTraP2, band interpolation and Boltzmann transport (16 atoms, 13 bands, 351 irreducible k-points): 5 s on 4 vCPUs (AMD EPYC).", "BoltzTraP2, band interpolation and search for valleys (16 atoms, 13 bands, 351 irreducible k-points): 4 s on 4 vCPUs (AMD EPYC).", "Together these used 6.4 vCPU-hours."]}}